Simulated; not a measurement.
{"formula": "GaAlO3", "space_group": "C2/m", "property": "point defect", "of": {"defect": "O vacancy", "site": ["O", "4i", 0.4988, 0, 0.2409]}, "method": {"name": "HSE06 supercell at one k-point, with the atoms relaxed from where r²SCAN left them after a search in PBEsol, and corrected for its size, with r²SCAN's changes of energy in a larger supercell of 190 atoms", "program": "VASP 6.6.1, with our DFT code for the band gap and the permittivities, and pydefect 0.10.1 for the correction", "known_error": "Seven anion vacancies' levels were 0.5 eV from measured ones on average; those tests had no larger supercell and no relaxation in the hybrid."}, "notes": ["An element's sites are numbered in the order in which the structure lists them.", "The remaining notes are on the crystal's structure and ground state.", "The gap in r²SCAN is typically 20 to 30% too narrow, by our tests."], "caution": "Some of these results are doubtful; see the notes after them.", "values": {"host_band_gap_eV": 5.19, "stable_charges": [2, 0], "further_charges_may_be_stable": true, "transition_levels": [{"charges": "+2/0", "above_valence_band_eV": 1.97, "below_conduction_band_eV": 3.21}]}, "structure": {"cell": {"a": 12.003, "b": 2.954, "c": 5.724, "beta": 104.26}, "sites": [["Ga", "4i", 0.0915, 0, 0.2969], ["Al", "4i", 0.3399, 0, 0.1816], ["O", "4i", 0.1651, 0, 0.6174], ["O", "4i", 0.1751, 0, 0.0611], ["O", "4i", 0.4988, 0, 0.2409]], "relaxed_in": "r²SCAN", "starting_structure": "an ordered model of a disordered alloy, made by putting other elements into a structure from the Materials Project or the Crystallography Open Database and relaxing it with the learned potential PET-OMat"}, "ground_state": {"method": "r²SCAN", "program": "our DFT code", "energy_above_hull_meV_per_atom": 2, "magnetic_order": "none"}, "notes_on_the_results": {"notes": ["Charges from +2 to 0 were calculated, in a supercell of 100 atoms whose images lie 10.3 Å apart. There, at one mean-value k-point, away from Γ, VASP relaxed 23 defect structures with PBEsol, and then, with r²SCAN, the best at each charge that the defect held. A relaxation stops, often at its first step in the second functional, once it is predicted to gain under 4 meV more in the first or 8 meV in the second, and that gain is counted. One that runs out of steps may have up to 50 meV left. The size correction (after Kumagai and Oba) uses a static permittivity of 8.4 to 11.1 by axis. Each of three sites of O had its own search through the charges. The numbers here are for the site O3, on which the defect costs least in r²SCAN, to within 0.1 eV, in mid-gap.", "VASP then relaxed the perfect cell and three of the defect's structures in HSE06, on the same lattice. The perfect cell's atoms moved by up to 0.01 Å, which gained 0.04 eV, and the defect's structures were given the same moves beforehand. The valence-band top is the perfect cell's highest level, moved by r²SCAN's step from its k-point to the true top. The gap of 5.19 eV is HSE06's by our DFT code on r²SCAN's structure, plus the 0.05 eV by which relaxing widened it at the cell's k-point.", "With r²SCAN, VASP also relaxed the states that are stable or nearly so in a larger supercell, of 190 atoms whose images lie 13.1 Å apart, and corrected them likewise. That changed their energies by 0.00 eV at +2, −0.06 eV at +1 and −0.01 eV at 0. HSE06 wasn't run in that cell, and its energies at those charges are given the same changes.", "As the Fermi level rises through the gap, the defect's charge seems to go from +2 to 0. (+2/0) lies 1.97 eV above the valence-band top and 3.21 eV below the conduction-band bottom. It takes more than one electron at once (negative U), and there the charge +1 lies 0.21 eV higher. No negative state was found to be stable in the gap.", "Counting from the valence-band top, the study from r²SCAN's energies, in HSE06's gap of 5.14 eV on r²SCAN's structure, has (+2/0) at 1.89 eV.", "At a charge of +2, its 2 nearest Ga (at first 1.82 Å away) move about 0.75 Å outwards, and its nearest Al (at first 1.86 Å away) moves about 0.2 Å outwards. At a charge of 0, its 2 nearest Ga (at first 1.82 Å away) move about 0.25 Å inwards, and its nearest Al (at first 1.86 Å away) moves about 0.2 Å outwards.", "The defect's own relaxation in HSE06 gained 0.01 eV at +2, 0.01 eV at +1 and 0.01 eV at 0.", "The following capture's numbers are only for information, and aren't settled, since one of its two states isn't counted as stable. At a charge of +2 the defect can capture an electron from the conduction-band bottom, which frees 3.00 eV. The atoms then move, by 9.1 amu^½ Å in mass-weighted distance, and give 2.82 eV to phonons, so the emission peaks at 0.18 eV. Of that relaxation, 0.27 eV is the correction for the cell's size, mostly for the ions' polarisation beyond it. The motion and its forces are only those within the cell. By the forces that set off that motion, the phonons' mean energy is 22 meV, and so the Huang–Rhys factor is 131. That makes the band 0.58 eV wide at half its height in the cold, and 0.92 eV at 300 K. The two states' parabolas cross 0.00 eV up, which is the classical barrier to capture without light. Any error in HSE06's gap passes into these energies. This capture is at the level (+2/+1), 2.19 eV above the valence-band top and 3.00 eV below the conduction-band bottom. That isn't among the levels above, since the state at a charge of +1 misses being stable by 0.21 eV where it comes nearest. In that state, with one unpaired electron and 50% of the atoms' spin on two Ga, its 2 nearest Ga (at first 1.82 Å away) move by under 0.05 Å on average, and its nearest Al (at first 1.86 Å away) moves about 0.25 Å outwards.", "No run was made at a negative charge, since the search stops where PBEsol shows no level of the defect's own for more electrons, so such a state isn't ruled out.", "The levels on the other sites are only for information, and are from r²SCAN's energies in the first supercell, counted from HSE06's valence-band top. On O1 it costs 0.63 eV more in mid-gap, and has (+2/0) at 2.81 eV. On O2 it costs 0.82 eV more in mid-gap, and has (+2/0) at 2.89 eV. Another site is within 0.1 eV of the cheapest somewhere in the gap, and its donor and deepest levels may differ from the reported site's by over 0.25 eV, so the real crystal may have both sites' levels.", "The study in r²SCAN has these doubts, which the hybrid hasn't tested. A separate search, for the crystal's doping limits, found this defect lower in the first supercell, with a formation energy at the valence-band top of −3.51 eV at a charge of +2, though perhaps on another site. So a stable charge or a level may be missing or wrong here.", "HSE06 often makes so wide a gap too narrow, by a few tenths of an eV or, in the widest, by over 2 eV, so levels may lie further from one edge or both than is given, and one just inside the true gap may be missed."]}, "run_times": {"this_property": ["Our DFT code, r²SCAN single point (10 atoms, 96 k-points): 6 s on 4 vCPUs (AMD EPYC).", "Our DFT code, HSE06 single point with band energies (10 atoms, 80 k-points, bands at 3 k-points): 32 s on 16 vCPUs (AMD EPYC).", "Our DFT code, r²SCAN single point with band energies (10 atoms, 200 k-points, bands at 4 k-points): 9 s on 4 vCPUs (AMD EPYC).", "Our DFT code, r²SCAN DFPT Γ-point phonons, permittivity and Born charges with their ground state (10 atoms, 96 k-points, further k-points of its own for the field's response): 14 s on 16 vCPUs (AMD EPYC).", "pydefect, finite-size charge corrections, 24 runs: 2 to 3 s each on 4 vCPUs (AMD EPYC), summing to 54 s.", "Its runs, timed or not, include those on the perfect crystal, and the semilocal search for the defect's structures."]}}